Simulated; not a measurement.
{"formula": "MgCo2(PO4)2", "space_group": "P2_1/c", "property": "surface energy and band edges", "of": {"face": "(0 1 0)", "termination": "half a plane of Mg, with O at 0.66 Å beneath it as cut"}, "method": {"name": "r²SCAN+U (U = 2.3 eV on Co) on a slab", "program": "dft", "known_error": "Magnets with a gap are untested, and on ten faces of other crystals ionisation energies were on average 0.8 eV too low in r²SCAN and 0.4 eV off in HSE06, and up to 1.7 and 1.1 too low. No slab in those tests had a U."}, "notes": ["The slab was started in the crystal's magnetic order, and no other was tried at the face.", "The band edges are the crystal's own, and leave out the face's states in the gap.", "The moments are sizes, for each element's outermost atoms, however deep those lie. Each is within a sphere whose radius is about 0.4 of its atom's shortest bond, so a change in that bond at the face changes the value by that alone.", "The cut leaves half of one plane on each side, and a face that ends in a whole plane can have very different values.", "The cut breaks 7.8 Mg–O (2.02 to 2.16 Å) and 5.2 Co–O (1.98 Å) bonds per nm², for the two new faces together.", "In the slab's middle, the orbitals that have a U started from the crystal's own filling. Near its faces they went on from a thinner slab's, which had started from that too. The free atoms were slightly shaken. The outer ions' other fillings weren't searched, and one may lie lower.", "The slab is bare and stoichiometric. A learned potential (PET-OMat) chose its cut and starting positions, from which r²SCAN+U relaxed it, with its middle held. A reconstruction may have been missed.", "The remaining notes are on the crystal's structure and ground state.", "In our tests on oxides, the gap in r²SCAN with a U missed measured ones by 0.5 eV on average, and was about as often too wide as too narrow.", "r²SCAN+U can choose the wrong magnetic order, or give one to a crystal that really has none."], "caution": "Some of these results are doubtful; see the notes after them.", "values": {"surface_energy_J_per_m2": 0.98, "ionisation_energy_eV": 6.63, "electron_affinity_eV": 2.81, "gap_at_face_eV": 3.25, "filled_surface_states_above_valence_top_eV": 0.25, "empty_surface_states_below_conduction_bottom_eV": 0.32, "tensile_surface_stress_averaged_over_directions_N_per_m": 0.3, "outer_atoms_move_out_from_slab_middle_A": {"Mg": -0.71}, "moment_within_spheres_of_topmost_atoms_μB": {"Co": 2.45}, "their_moment_within_spheres_in_the_crystal_μB": {"Co": 2.56}}, "structure": {"cell": {"a": 5.08, "b": 8.299, "c": 8.801, "beta": 120.46}, "sites": [["Mg", "2a", 0, 0, 0], ["Co", "4e", 0.0242, 0.1405, 0.6163], ["P", "4e", 0.3394, 0.6941, 0.3012], ["O", "4e", 0.1909, 0.6369, 0.7415], ["O", "4e", 0.196, 0.5791, 0.141], ["O", "4e", 0.2608, 0.6388, 0.4394], ["O", "4e", 0.3139, 0.1948, 0.1221]], "relaxed_in": "r²SCAN+U (U = 2.3 eV on Co)", "starting_structure": "a calculated one from the Materials Project", "slab": {"atoms": 156, "thickness_A": 24.9, "surface_cell": {"a": 8.8, "b": 9.49, "gamma": 112.6}}}, "ground_state": {"method": "r²SCAN+U", "program": "dft", "energy_above_hull_meV_per_atom": 0, "magnetic_order": "antiferromagnetic"}, "notes_on_the_results": {"notes": ["Relaxing moves O atoms by up to 1.3 Å, so the values are of a face that has rearranged, and may no longer end as it was cut.", "A calculation of the band edges in HSE06 failed.", "Another cut of this face gives 1.19 J/m²."]}, "run_times": {"this_property": ["The learned potential PET-OMat, first guess at the structure, which DFT may not use (52 atoms): 12 s on 4 vCPUs (AMD EPYC).", "The learned potential PET-OMat, screening and relaxations of candidate slabs, 6 runs: from 9 s (at most 96 atoms) to 20 min (at most 200 atoms, 11 faces) on 16 vCPUs (AMD EPYC), summing to 30 min.", "r²SCAN+U relaxation in a fixed cell, 11 runs (spin-polarised): from 1.9 min (52 atoms, 24 k-points, 5 steps) to 19 min (156 atoms, 4 k-points, cell with vacuum, 7 steps) on 16 vCPUs, summing to 76 min.", "r²SCAN+U single point, 15 runs (spin-polarised): from 12 s (52 atoms, 3×3×3 k-mesh) to 8.5 min (156 atoms, 9 k-points, cell with vacuum) on 16 vCPUs, summing to 42 min.", "r²SCAN+U single point with band energies, 6 runs (spin-polarised): from 19 s (52 atoms, 18 k-points, bands at 1 k-point) to 18 min (156 atoms, 9 k-points, bands at 17 k-points, cell with vacuum) on 16 vCPUs (Intel Xeon), summing to 58 min.", "HSE06 single point (52 atoms, 12 k-points, spin-polarised): 2.1 min on 16 vCPUs (Intel Xeon).", "HSE06 single point (104 atoms, 2 k-points, spin-polarised, cell with vacuum): 4.3 h on 32 vCPUs (Intel Xeon).", "HSE06 single point, unfinished, 2 runs (104 atoms, 4 k-points, spin-polarised, cell with vacuum): 13 to 20 h each on 32 vCPUs (Intel Xeon).", "HSE06 single point, with its SCF unconverged, 2 runs (104 atoms, 4 k-points, spin-polarised, cell with vacuum): 43 to 68 min each on 32 vCPUs (Intel Xeon).", "Together these used 1294 vCPU-hours.", "These runs were for 4 cuts of its faces together."]}}